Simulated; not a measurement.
{"capacitor": "A film of wurtzite Al₀.₆₇Sc₀.₃₃N (0001), 8 cation planes thick, at the polar bulk's lattice, between Pt(111) electrodes, with 2/3 N added for each outermost cation at the top face", "model": "It's a periodic stack at 0 K, which starts as one domain with abrupt, coherent interfaces, though the search may move their outermost anions. One slab of the electrode joins the film's top to the next image's bottom, which shorts the capacitor. The cell's area is 27.6 Å², each plane has 3 of the film's cations, and the electrodes are strained onto it. The alloy is one ordered arrangement, with the same composition in every layer, and its rarer cations in zigzag chains of neighbours across the film, so its gap can differ from a random alloy's. Unless a change is named, the film starts stoichiometric, in whole bilayers. Polarisation is counted from the flat, layered form's, so it points to the metal-polar face.", "method": "Plane-wave PAW DFT in VASP 6.6.1 at 520 eV, with 6 irreducible k-points, Gaussian smearing of 0.15 eV and no spin. For each face the learned potential PET-MAD proposed structures, from a basin-hopping search of the registry and the outermost atoms' places, at one orientation of the electrode. Where it found several low ones, they were ranked by three DFT steps each, in a film of 6 cation planes whose middle was held as in the bulk. The whole stack's atoms and its third cell vector were then relaxed in r²SCAN+rVV10, with PET-MAD proposing the steps. Every other method is a single point on that structure. A barrier is the distance from the Fermi level to the film's band edge, extrapolated to its outermost cations along the straight line of the electrostatic potential at its middle's atoms, whose slope is the field. In a polar (001) fluorite that line is fitted with a tail from each face, which falls to 31% a plane, so its field is the one that the middle would have without the faces' distortions. r²SCAN+rVV10's edges are those of a crystal that repeats the film's middle, on a Γ-centred mesh and without spin–orbit coupling. Each other method's edges are those, moved by its difference from r²SCAN+rVV10 in the bulk. r²SCAN+rVV10, PBEsol, LDA and RPBE, whose gaps are too small, are each self-consistent in the whole stack, as is TASK, whose gap is wider. The values with HSE06's edges keep r²SCAN+rVV10's potential and Fermi level in the stack. The polarisation is the Berry phase of the crystal that repeats the middle, and the displacement field adds the electrons' response to the film's field, by PBEsol's optical permittivity. A layer's offset is null where it lacks a fifth or more of the bulk's anions. A contact is a pair within 1.2 times the sum of its covalent radii, and isn't a bond where anions lie between two metals.", "known_errors": "These ideal interfaces miss our marks against measured ones, which are rough, oxidised and full of defects. Our 52 barriers with HSE06's edges are a mean of 0.6 eV (28%) off, counting three that we couldn't calculate as wholly wrong, and their changes between electrodes 0.47 eV (94%), with 71% of signs right. In GaN the Fermi level always came out too near the valence band, by up to 1.2 eV. In our own tests, HSE06 in the whole stack differed from its edges alone by a mean of 0.15 eV, and by up to 0.7 (25%). An electrode twice as thick moved two stacks' barriers by up to 0.07 eV (3%), and Quantum ESPRESSO matched VASP's PBEsol barriers to a mean of 0.01 eV (under 1%). The barriers' changes on switching also miss our mark. Eight are a mean of 0.7 eV (130%) from measured ones, which is worse than guessing no change. SrRuO₃'s screening length on BaTiO₃ is 2.1 and 3.4 times two measured ones. An electrode twice as thick moved two stacks' changes by 0.05 eV (14 and 10%). The four built-in voltages that we checked against measurements were a mean of 1.3 V (about 190%) off, and two had the wrong sign. These energies have no measured values to be checked against. Faces of nearly the same energy can have very different barriers, and the search can miss a lower one. Between HfO₂, Hf₀.₅Zr₀.₅O₂ and ZrO₂ on one electrode, beyond the usual shift between those films, 30% of the barriers differed by over 0.25 eV (14% of their mean), and the worst by 2.5 eV, which can reverse the change on switching. So such a difference may come from the face that was found, and not from the film or electrode.", "the_film's_bulk": {"lattice": "stress-free", "atoms_in_its_cell": 12, "that_cell's_r²SCAN+rVV10_edges_A": [5.636, 5.657, 4.96], "angles_deg": [90.0, 90.0, 119.9], "gaps_eV": {"r²SCAN+rVV10": 3.28, "PBEsol": 2.8, "LDA": 2.75, "RPBE": 2.94, "TASK": 3.93, "HSE06": 4.2}, "the_polar_phase's_r²SCAN+rVV10_polarisation_across_the_film_uC_per_cm2": 106.3, "its_PBEsol_optical_permittivity": 5.7}, "the_electrodes": {"crystal": "fcc Pt", "face": "Pt(111)", "r²SCAN+rVV10_bulk_a_b_c_A": [3.935, 3.935, 3.935], "principal_strains_to_fit_the_film_percent": [1.8, 1.3], "atomic_planes": 5, "atoms_in_its_first_plane": {"Pt": 4}}, "on_switching": {"about": "Each polarity has its own lowest interfaces, so these include any change in their bonding or registry, which a real electrode may not follow. The effective screening length is ε₀ times the barrier's change over the displacement field's, and is negative where that bonding outweighs the imperfect screening.", "the_bottom_electrode": {"electron_barrier_with_the_polarisation_pointing_away_less_towards_it_eV": {"the_methods_agree_in_sign": "yes"}}, "the_top_electrode": {"electron_barrier_with_the_polarisation_pointing_away_less_towards_it_eV": {"the_methods_agree_in_sign": "yes"}}, "built-in_voltage_as_the_top's_electron_barrier_less_the_bottom's_interpolated_to_no_displacement_field_V": {"the_methods_agree_in_sign": "yes"}, "mean_of_the_two_electron_barriers_upwards_less_downwards_eV": {"r²SCAN+rVV10": -0.21, "PBEsol": -0.2, "LDA": -0.2, "RPBE": -0.21, "TASK": -0.23, "the_methods_agree_in_sign": "yes"}, "energy_polarised_upwards_less_downwards_J_per_m2": {"r²SCAN+rVV10": -0.72, "PBEsol": -0.64, "LDA": -0.67, "RPBE": -0.45, "the_methods_agree_in_sign": "yes", "PBEsol_on_a_finer_k-mesh": -0.64, "r²SCAN+rVV10_with_spin": -0.71}, "r²SCAN+rVV10_voltage_on_the_top_electrode_that_would_make_both_equally_stable_to_first_order_V": 0.34}, "what_the_change_does": {"about": "These are against the same capacitor with no change. The changed face was searched afresh, so they include any change in its reconstruction or registry, which can outweigh a small change's own effect. The N comes from N₂ at 0 K, with no zero-point energy or correction of the molecule's binding.", "without_the_change": "It stays polar, with 102% of the bulk's polarisation across its middle.", "polarised_upwards": {"outcome": "It stays polar, with 101% of the bulk's polarisation across its middle.", "shift_of_the_top's_electron_barrier_eV": {"r²SCAN+rVV10": 0.0, "LDA": 0.0, "TASK": 0.0, "the_methods_agree_in_sign": "too close to tell"}, "energy_of_the_change_eV_for_each_atom_added": {"r²SCAN+rVV10": 0.53, "PBEsol": 0.5, "LDA": 0.15, "RPBE": 1.15, "the_methods_agree_in_sign": "yes", "PBEsol_on_a_finer_k-mesh": 0.49, "r²SCAN+rVV10_with_spin": 0.54}}, "polarised_downwards": {"outcome": "It stays polar, with 99% of the bulk's polarisation across its middle.", "shift_of_the_top's_electron_barrier_eV": {"r²SCAN+rVV10": 0.46, "PBEsol": 0.42, "LDA": 0.43, "RPBE": 0.43, "TASK": 0.48, "the_methods_agree_in_sign": "yes"}, "energy_of_the_change_eV_for_each_atom_added": {"r²SCAN+rVV10": 1.16, "PBEsol": 1.05, "LDA": 0.73, "RPBE": 1.55, "the_methods_agree_in_sign": "yes", "PBEsol_on_a_finer_k-mesh": 1.04, "r²SCAN+rVV10_with_spin": 1.15}}}, "polarised_upwards": {"outcome": "It stays polar, with 101% of the bulk's polarisation across its middle.", "between_the_outermost_cation_planes_A": 17.47, "barriers_at_the_bottom_and_top_eV": {"HSE06's edges on r²SCAN+rVV10's line-up": {"for_electrons": [2.15, 2.56], "for_holes": [2.06, 1.65]}, "r²SCAN+rVV10": {"for_electrons": [1.81, 2.22], "for_holes": [1.49, 1.08]}, "PBEsol": {"for_electrons": [1.49, 1.87], "for_holes": [1.32, 0.94]}, "LDA": {"for_electrons": [1.46, 1.83], "for_holes": [1.3, 0.93]}, "RPBE": {"for_electrons": [1.6, 1.97], "for_holes": [1.36, 0.99]}, "TASK": {"for_electrons": [2.3, 2.72], "for_holes": [1.65, 1.22]}, "PBEsol_on_a_finer_k-mesh": {"for_electrons": [1.49, 1.87], "for_holes": [1.32, 0.94]}}, "r²SCAN+rVV10_in_the_middle": {"upward_polarisation_of_its_structure_at_no_field_uC_per_cm2": 107.2, "upward_displacement_field_uC_per_cm2": 108.4, "strain_across_the_film_percent": 0.1}, "r²SCAN+rVV10_cation_planes_from_the_bottom": {"height_A": [0.0, 2.51, 5.0, 7.48, 9.97, 12.44, 14.92, 17.47], "cations'_offset_above_their_layer's_anions_A": [0.44, 0.52, 0.51, 0.51, 0.51, 0.5, 0.52, 0.56], "that_offset_in_the_bulk_A": [0.5, 0.5, 0.5, 0.5, 0.5, 0.5, 0.5, 0.5], "states_at_the_Fermi_level_per_eV_and_cation": [0.022, 0.003, 0.00035, 7e-05, 4.3e-05, 0.00025, 0.0018, 0.01], "cations'_mean_Bader_charge_e": [2.23, 2.23, 2.22, 2.23, 2.23, 2.23, 2.23, 2.23]}, "r²SCAN+rVV10_interfaces": {"bottom": {"outermost_cations_to_the_electrode's_first_plane_A": 2.57, "that_plane's_buckling_A": 0.38, "outermost_non-metals'_heights_beyond_those_cations_A": {"N": [0.32, 0.5, 0.51]}, "contacts_from_the_film_to_the_electrode": [{"pair": "N–Pt", "per_nm2": 10.9, "shortest_and_mean_A": [2.09, 2.12]}, {"pair": "Sc–Pt", "per_nm2": 14.5, "shortest_and_mean_A": [2.66, 3.32]}, {"pair": "Al–Pt", "per_nm2": 21.7, "shortest_and_mean_A": [3.03, 3.05]}], "Bader_charge_of_the_electrode's_nearer_half_e_per_nm2": 0.55, "outermost_non-metals'_mean_Bader_charges_e": {"N": -1.82}, "search": "PET-MAD relaxed 192 structures, and DFT tried 4. In J/m² over the chosen one they had 0.00, 0.01, 0.24, 0.23 in r²SCAN+rVV10, roughly, and 0.00, 0.07, 0.19, 0.21 on PET-MAD."}, "top": {"outermost_cations_to_the_electrode's_first_plane_A": 2.87, "that_plane's_buckling_A": 0.13, "outermost_non-metals'_heights_beyond_those_cations_A": {"N": [-0.64, -0.61, -0.43, 1.75, 1.75]}, "contacts_from_the_film_to_the_electrode": [{"pair": "N–Pt", "per_nm2": 21.7, "shortest_and_mean_A": [1.98, 2.01]}, {"pair": "Sc–Pt", "per_nm2": 10.9, "shortest_and_mean_A": [2.87, 3.16]}], "Bader_charge_of_the_electrode's_nearer_half_e_per_nm2": 2.03, "outermost_non-metals'_mean_Bader_charges_e": {"N": -1.74}, "search": "PET-MAD relaxed 192 structures, and DFT tried 4. In J/m² over the chosen one they had 0.00, 0.13, 0.01, 0.33 in r²SCAN+rVV10, roughly, and 0.00, 0.00, 0.03, 0.17 on PET-MAD."}}, "r²SCAN+rVV10_structure": {"formula": "N26Sc8Al16Pt20", "cell_A": [[5.636, 0.0, 0.0], [-2.818, 4.905, 0.0], [1.723, 0.632, 31.97]], "atoms_x_y_z_A": "Pt 4.15 0.81 -4.89; Pt 1.41 0.88 -4.86; Pt 2.85 3.24 -4.85; Pt -0.01 3.30 -4.78; Pt 5.59 0.02 -2.83; Pt 4.28 2.34 -2.52; Pt 1.47 2.60 -2.51; Pt -0.21 4.89 -2.44; N 4.57 1.85 -0.51; N 1.75 3.05 -0.50; N -0.71 4.90 -0.32; Sc 2.77 4.90 -0.16; Al 0.01 3.24 0.08; Al 2.83 1.67 0.08; N 0.08 3.12 1.96; N 2.90 1.78 1.96; N 2.67 4.90 2.06; Sc -0.89 4.90 2.46; Al 1.87 3.24 2.53; Al -0.95 1.66 2.54; N 4.62 1.77 4.42; N 1.80 3.13 4.42; N -0.80 4.90 4.62; Sc 2.76 4.90 4.97; Al 0.02 3.22 5.02; Al 2.83 1.68 5.02; N 0.10 3.12 6.90; N 2.91 1.77 6.90; N 2.68 4.90 7.12; Sc -0.86 4.90 7.43; Al -0.95 1.68 7.51; Al 1.87 3.21 7.51; N 4.61 1.78 9.38; N 1.79 3.11 9.38; N -0.79 4.90 9.60; Sc 2.75 4.90 9.90; Al 0.02 3.21 10.00; Al 2.84 1.68 10.00; N 0.10 3.10 11.87; N 2.92 1.79 11.88; N 2.66 4.90 12.06; Sc -0.87 4.90 12.33; Al 1.87 3.22 12.49; Al -0.94 1.67 12.50; N 1.81 3.12 14.38; N -1.01 1.77 14.39; N -0.78 4.89 14.45; Sc 2.80 4.89 14.86; Al 2.83 1.63 14.94; Al 0.02 3.26 14.96; N 2.87 1.71 16.82; N 0.05 3.20 16.86; N 2.68 4.89 17.04; Al -0.96 1.69 17.36; Al 1.86 3.18 17.40; Sc 1.89 0.01 17.64; N 1.69 2.40 19.21; N -1.14 2.22 19.21; Pt 3.06 1.38 20.29; Pt 0.31 1.39 20.31; Pt -1.14 3.92 20.32; Pt 1.69 3.98 20.42; Pt 1.70 0.59 22.59; Pt 4.51 0.64 22.60; Pt 0.29 3.07 22.67; Pt 3.10 3.07 22.68; Pt -2.53 4.72 24.88; Pt 0.30 4.73 24.88; Pt -1.12 2.27 24.88; Pt 1.70 2.27 24.91"}}, "polarised_downwards": {"outcome": "It stays polar, with 99% of the bulk's polarisation across its middle.", "between_the_outermost_cation_planes_A": 17.41, "barriers_at_the_bottom_and_top_eV": {"HSE06's edges on r²SCAN+rVV10's line-up": {"for_electrons": [2.47, 2.67], "for_holes": [1.71, 1.51]}, "r²SCAN+rVV10": {"for_electrons": [2.13, 2.33], "for_holes": [1.14, 0.94]}, "PBEsol": {"for_electrons": [1.8, 1.97], "for_holes": [0.98, 0.81]}, "LDA": {"for_electrons": [1.75, 1.94], "for_holes": [0.98, 0.79]}, "RPBE": {"for_electrons": [1.9, 2.09], "for_holes": [1.02, 0.84]}, "TASK": {"for_electrons": [2.64, 2.84], "for_holes": [1.27, 1.07]}, "PBEsol_on_a_finer_k-mesh": {"for_electrons": [1.79, 1.97], "for_holes": [0.99, 0.81]}, "r²SCAN+rVV10_with_spin": {"for_electrons": [2.13, 2.33], "for_holes": [1.14, 0.94]}}, "upward_field_in_the_film_MV_per_cm": {"r²SCAN+rVV10": 1.1, "PBEsol": 1.0, "LDA": 1.1, "RPBE": 1.1, "TASK": 1.2}, "r²SCAN+rVV10_in_the_middle": {"upward_polarisation_of_its_structure_at_no_field_uC_per_cm2": -105.5, "upward_displacement_field_uC_per_cm2": -104.9, "strain_across_the_film_percent": -0.1}, "r²SCAN+rVV10_cation_planes_from_the_bottom": {"height_A": [0.0, 2.53, 5.01, 7.48, 9.96, 12.44, 14.94, 17.41], "cations'_offset_above_their_layer's_anions_A": [-0.55, -0.5, -0.5, -0.5, -0.5, -0.5, -0.5, -0.43], "that_offset_in_the_bulk_A": [-0.5, -0.5, -0.5, -0.5, -0.5, -0.5, -0.5, -0.5], "states_at_the_Fermi_level_per_eV_and_cation": [0.018, 0.011, 0.00077, 0.00036, 9.4e-05, 0.0003, 0.0018, 0.012], "cations'_mean_Bader_charge_e": [2.19, 2.23, 2.23, 2.23, 2.23, 2.23, 2.23, 2.24]}, "r²SCAN+rVV10_interfaces": {"bottom": {"outermost_cations_to_the_electrode's_first_plane_A": 2.41, "that_plane's_buckling_A": 0.12, "outermost_non-metals'_heights_beyond_those_cations_A": {"N": [-0.61, -0.61, -0.42]}, "contacts_from_the_film_to_the_electrode": [{"pair": "Al–Pt", "per_nm2": 7.2, "shortest_and_mean_A": [2.53, 2.53]}, {"pair": "Sc–Pt", "per_nm2": 14.5, "shortest_and_mean_A": [2.69, 3.14]}], "Bader_charge_of_the_electrode's_nearer_half_e_per_nm2": -5.19, "outermost_non-metals'_mean_Bader_charges_e": {"N": -2.17}, "search": "PET-MAD relaxed 192 structures, and DFT tried 4. In J/m² over the chosen one they had 0.00, 0.02, 0.01, 0.26 in r²SCAN+rVV10, roughly, and 0.00, 0.01, 0.03, 0.30 on PET-MAD."}, "top": {"outermost_cations_to_the_electrode's_first_plane_A": 3.21, "that_plane's_buckling_A": 0.91, "outermost_non-metals'_heights_beyond_those_cations_A": {"N": [0.01, 0.56, 0.72, 2.03, 2.34]}, "contacts_from_the_film_to_the_electrode": [{"pair": "N–Pt", "per_nm2": 25.3, "shortest_and_mean_A": [1.92, 2.03]}, {"pair": "Al–Pt", "per_nm2": 3.6, "shortest_and_mean_A": [2.99, 2.99]}, {"pair": "Sc–Pt", "per_nm2": 7.2, "shortest_and_mean_A": [3.22, 3.4]}], "bonds_between_non-metals": [{"pair": "N–N", "per_nm2": 3.6, "shortest_and_mean_A": [1.37, 1.37]}], "Bader_charge_of_the_electrode's_nearer_half_e_per_nm2": 3.84, "outermost_non-metals'_mean_Bader_charges_e": {"N": -1.28}, "search": "PET-MAD relaxed 192 structures, and DFT tried 4. In J/m² over the chosen one they had 0.00, 0.08, 0.21, 0.45 in r²SCAN+rVV10, roughly, and 0.00, 0.02, 0.18, 0.25 on PET-MAD."}}, "r²SCAN+rVV10_structure": {"formula": "N26Sc8Al16Pt20", "cell_A": [[5.636, 0.0, 0.0], [-2.818, 4.905, 0.0], [-2.478, -1.544, 32.23]], "atoms_x_y_z_A": "Pt -1.57 4.09 -6.96; Pt -0.16 1.63 -6.95; Pt 1.26 4.09 -6.94; Pt 2.69 1.65 -6.92; Pt 1.22 0.84 -4.71; Pt 2.66 3.29 -4.71; Pt 4.06 0.82 -4.70; Pt -0.17 3.26 -4.70; Pt -0.20 4.90 -2.48; Pt 4.02 2.46 -2.40; Pt 1.22 2.44 -2.39; Pt 2.62 4.90 -2.36; Al 3.73 3.24 0.00; Sc 3.66 0.02 0.00; Al 0.91 1.70 0.00; N 0.12 0.02 0.42; N 2.69 1.79 0.61; N -0.13 3.15 0.61; Al 2.76 1.69 2.50; Al -0.06 3.25 2.50; Sc 0.01 0.02 2.60; N 3.56 0.02 2.92; N 3.80 3.14 3.09; N 0.98 1.80 3.09; Al 3.73 3.24 4.97; Al 0.91 1.70 4.97; Sc 3.65 0.02 5.09; N 0.11 0.02 5.37; N 2.68 1.81 5.57; N -0.14 3.13 5.57; Al 2.76 1.70 7.45; Al -0.06 3.24 7.45; Sc 0.03 0.02 7.55; N 3.57 0.02 7.84; N 3.80 3.14 8.05; N 0.99 1.80 8.05; Al 3.73 3.24 9.93; Al 0.91 1.70 9.93; Sc 3.64 0.01 10.01; N 0.09 0.02 10.32; N 2.69 1.79 10.52; N -0.13 3.14 10.53; Al 2.76 1.69 12.40; Al -0.05 3.25 12.42; Sc 0.00 0.02 12.49; N 3.57 0.02 12.84; N 3.79 3.14 12.98; N 0.98 1.80 13.00; Al 3.72 3.26 14.85; Al 0.91 1.69 14.87; Sc 3.67 0.04 15.09; N 0.16 0.02 15.33; N -0.17 3.10 15.45; N 2.66 1.88 15.52; Al 0.04 3.25 17.28; Al 2.77 1.61 17.37; N 0.80 4.90 17.42; Sc 2.81 4.88 17.57; N 1.02 1.84 17.96; N -1.69 2.94 18.13; N -1.41 2.67 19.44; N 0.14 0.09 19.75; Pt 0.50 2.05 19.97; Pt -1.19 4.23 20.81; Pt 3.01 1.76 20.81; Pt 1.56 4.32 20.88; Pt 0.20 3.33 22.97; Pt 1.64 0.94 22.98; Pt 4.46 0.96 23.09; Pt 3.02 3.39 23.12"}}, "notes_on_the_results": {"doubts": ["With the film polarised downwards, the top electrode's plane 1, counted from the film, rearranged, with atoms 0.4 Å (rms) from its crystal's sites."]}, "run_times": ["r²SCAN+rVV10 relaxation of the film's bulk crystal in VASP (12 atoms): 1,844 s on 32 vCPUs (AMD EPYC).", "r²SCAN+rVV10, PBEsol, LDA, RPBE, TASK band edges of the film's bulk crystal in VASP (12 atoms): 82 s on 32 vCPUs (Intel Xeon).", "HSE06 band edges of the film's bulk crystal in VASP (12 atoms): 927 s on 32 vCPUs (AMD EPYC).", "r²SCAN+rVV10 Berry phases and PBEsol optical permittivity of the film's bulk crystal in VASP (12 atoms): 672 s on 32 vCPUs (AMD EPYC).", "r²SCAN+rVV10 relaxation of an electrode's bulk crystal in VASP (4 atoms): 309 s on 16 vCPUs (AMD EPYC).", "r²SCAN+rVV10 relaxation and single points of a molecule in VASP (2 atoms): 178 s on 16 vCPUs (AMD EPYC).", "search for an interface's structure with the learned potential PET-MAD, 4 runs (44 to 46 atoms): 231 to 306 s each on 32 vCPUs (AMD EPYC, Intel Xeon).", "first relaxation of a capacitor with the learned potential PET-MAD, 18 runs (56 to 70 atoms): 12 to 26 s each on 8 vCPUs (AMD EPYC, Intel Xeon).", "r²SCAN+rVV10 relaxation of a capacitor in VASP, with steps from PET-MAD, 18 runs (56 to 70 atoms): 530 to 1,135 s each on 32 vCPUs (AMD EPYC, Intel Xeon).", "r²SCAN+rVV10 single point of a capacitor in VASP, with Bader charges by critic2, 3 runs (68 to 70 atoms): 321 to 491 s each on 32 vCPUs (AMD EPYC).", "PBEsol, LDA, RPBE single points of a capacitor in VASP, 3 runs (68 to 70 atoms): 333 to 465 s each on 32 vCPUs (AMD EPYC).", "PBEsol single point of a capacitor in VASP, 3 runs (68 to 70 atoms): 510 to 540 s each on 32 vCPUs (AMD EPYC, Intel Xeon).", "r²SCAN+rVV10 single point of a capacitor with spin in VASP, 3 runs (68 to 70 atoms): 748 to 1,313 s each on 32 vCPUs (AMD EPYC).", "TASK single point of a capacitor in VASP, 3 runs (68 to 70 atoms): 407 to 513 s each on 32 vCPUs (AMD EPYC).", "r²SCAN+rVV10 band edges and Berry phase of a crystal that repeats the film's middle in VASP, 3 runs (12 atoms): 75 to 129 s each on 32 vCPUs (AMD EPYC, Intel Xeon)."]}